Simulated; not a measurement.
{"series": "Loss of OH from Al(OH)Z2 as a radical, in the gas", "what_changes": "the ligand Z, which stays", "about": "These values are gathered from the members' own records, and the series may have further members that aren't given here. A pair of members is compared in the methods that have both. The methods disagree on it if two put it in opposite orders, each by more than any stated margin, and it's otherwise too close to tell if one is within that margin. Signs are counted likewise. A percentage is null where the mean size is within the margin. Agreement between methods doesn't show that they're right.", "quantities": [{"quantity": "the reaction's enthalpy at 298 K, in kJ/mol", "methods_and_checks": ["Single points, in Gaussian bases, on PBE0-D3(BJ) structures, with shared vibrational and spin–orbit terms. CCSD(T) is in a triple-zeta basis, with MP2's correction to quadruple zeta. A member may never have been made. The check that follows covers only the members that are marked as within it. On 36 measured main-group bond enthalpies (nearly all to H, halogens or alkyls, and none of them to Ga or In), ωB97M-V is off by a mean of 10 kJ/mol (3.1%), and passes the marks that were set beforehand."], "members": [{"member": "AlH2(OH) (Z = H)", "ωB97M-V": 547.3, "PBE0-D3(BJ)": 518.6, "r²SCAN-D4": 523.3, "ωB97M(2)": 545.4, "CCSD(T)": 543.6}, {"member": "AlMe2(OH) (Z = Me)", "ωB97M-V": 552.9, "PBE0-D3(BJ)": 522.7, "r²SCAN-D4": 527.7, "ωB97M(2)": 550.2, "CCSD(T)": 549.0}, {"member": "AlCl2(OH) (Z = Cl)", "ωB97M-V": 532.4, "PBE0-D3(BJ)": 504.8, "r²SCAN-D4": 509.7, "ωB97M(2)": 529.1, "CCSD(T)": 532.1}, {"member": "Al(NMe2)2(OH) (Z = NMe2, dimethylamido)", "ωB97M-V": 548.4, "PBE0-D3(BJ)": 515.4, "r²SCAN-D4": 516.9, "ωB97M(2)": 539.1, "CCSD(T)": 539.8}, {"member": "Al(OH)3 (Z = OH, hydroxo)", "ωB97M-V": 542.5, "PBE0-D3(BJ)": 513.7, "r²SCAN-D4": 516.2, "ωB97M(2)": 536.5, "CCSD(T)": 540.9}], "agreement": {"margin": 4.0, "all methods": {"on_each_member's_sign": {"agree": 5, "disagree": 0}, "on_each_pair's_order": {"agree": 7, "disagree": 0, "too_close_to_tell": 3}}, "PBE0-D3(BJ) against ωB97M-V": {"on_each_member's_sign": {"agree": 5, "disagree": 0}, "on_each_pair's_order": {"agree": 8, "disagree": 0, "too_close_to_tell": 2}, "mean_difference": -29.7, "mean_absolute_difference_as_percent_of_the_mean_size": 5.4, "mean_absolute_difference_in_changes_between_members_as_percent_of_their_mean_size": 26.2}, "r²SCAN-D4 against ωB97M-V": {"on_each_member's_sign": {"agree": 5, "disagree": 0}, "on_each_pair's_order": {"agree": 8, "disagree": 0, "too_close_to_tell": 2}, "mean_difference": -25.9, "mean_absolute_difference_as_percent_of_the_mean_size": 4.8, "mean_absolute_difference_in_changes_between_members_as_percent_of_their_mean_size": 42.4}, "ωB97M(2) against ωB97M-V": {"on_each_member's_sign": {"agree": 5, "disagree": 0}, "on_each_pair's_order": {"agree": 8, "disagree": 0, "too_close_to_tell": 2}, "mean_difference": -4.64, "mean_absolute_difference_as_percent_of_the_mean_size": 0.9, "mean_absolute_difference_in_changes_between_members_as_percent_of_their_mean_size": 38.6}, "CCSD(T) against ωB97M-V": {"on_each_member's_sign": {"agree": 5, "disagree": 0}, "on_each_pair's_order": {"agree": 7, "disagree": 0, "too_close_to_tell": 3}, "mean_difference": -3.62, "mean_absolute_difference_as_percent_of_the_mean_size": 0.7, "mean_absolute_difference_in_changes_between_members_as_percent_of_their_mean_size": 40.3}}}, {"quantity": "the length of the bond that breaks, in Å", "methods_and_checks": ["Relaxed in PBE0-D3(BJ), in the DFT code. On 33 measured gas-phase bond lengths, PBE0-D3(BJ) is off by a mean of 0.009 Å (0.5%), and passes the marks that were set beforehand."], "members": [{"member": "AlH2(OH) (Z = H)", "PBE0-D3(BJ)": 1.696}, {"member": "AlMe2(OH) (Z = Me)", "PBE0-D3(BJ)": 1.705}, {"member": "AlCl2(OH) (Z = Cl)", "PBE0-D3(BJ)": 1.676}, {"member": "Al(NMe2)2(OH) (Z = NMe2, dimethylamido)", "PBE0-D3(BJ)": 1.701}, {"member": "Al(OH)3 (Z = OH, hydroxo)", "PBE0-D3(BJ)": 1.688}]}]}